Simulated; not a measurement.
{"formula": "EuTh4As5", "space_group": "C2/m", "property": "Mössbauer parameters", "of": {"nucleus": "151Eu"}, "method": {"name": "r²SCAN+rVV10", "program": "dft", "known_error": "In our tests its isomer shifts missed 26 measured ones by 1.3 mm/s on average, of a range of 14."}, "notes": ["The parameters are for atoms at rest. Velocities are for the γ ray of 21.54 keV. The coupling is eQVzz, for the ground level's tabulated quadrupole moment Q of +903 mb (Stone, IAEA, INDC(NDS)-0833, 2021).", "The isomer shift is against EuF₃, from the density at the nucleus by a straight line that is fitted to the measured shifts of 26 sites. It spreads the shifts of Eu(II) about half as widely again as they are measured. For Eu(III) it has held only in oxides and a fluoride. Beside Cl and Br, r²SCAN left that ion partly divalent, and its shift 4 mm/s too low. We haven't compared this nucleus's calculated couplings with measured ones.", "Spin–orbit coupling is left out, which can move the gradients at and beside Eu and Th. In our tests it moved some heavy elements' by next to nothing, and Bi's in Bi₂Se₃ by over half.", "The gradients are those of the magnetic state, whose order, uneven filling of the orbitals or slight distortion can give a site a gradient or an asymmetry that the structure's symmetry forbids.", "In a metal, Eu that is really trivalent or of intermediate valence can come out too nearly divalent, with a shift that is several mm/s too low.", "The remaining notes are on the crystal's structure and ground state.", "r²SCAN puts Eu's filled 4f levels too high, which narrows the gap of a compound of divalent Eu or closes it, and its volume can be 5% too small."], "caution": "Some of these results are doubtful; see the notes after them.", "values": {"sites": {"Eu": {"isomer_shift_mm_per_s": -8.8, "quadrupole_coupling_mm_per_s": -0.6, "Vzz_1e21_V_per_m2": -0.48, "asymmetry": 0.07, "Vzz_axis": "at 90° to its shortest bond (to As)"}}}, "structure": {"cell": {"a": 14.081, "b": 4.251, "c": 10.414, "beta": 119.55}, "sites": [["Eu", "2a", 0, 0, 0], ["Th", "4i", 0.2015, 0, 0.8003], ["Th", "4i", 0.4016, 0, 0.6019], ["As", "2c", 0, 0, 0.5], ["As", "4i", 0.2005, 0, 0.302], ["As", "4i", 0.3974, 0, 0.1009]], "relaxed_in": "r²SCAN+rVV10", "starting_structure": "a guess, made by putting other elements into another crystal's structure, and relaxing or resizing it with learned potentials"}, "ground_state": {"method": "r²SCAN+rVV10", "program": "dft", "energy_above_hull_meV_per_atom": 3, "magnetic_order": "antiferromagnetic", "kind_of_order_is_decided_in_this_method": false}, "notes_on_the_results": {"notes": ["At Eu, a coarser mesh of k-points changes the quadrupole coupling by 0.07 mm/s.", "No hyperfine field is given, since in our tests at Eu and Gd its contact part was 3 to 8 times the whole measured field.", "The remaining notes are on the crystal's structure and ground state.", "The magnetic order is undecided, since the lowest states are too close to rank with confidence.", "r²SCAN+rVV10 can choose the wrong magnetic order in a metal."]}, "run_times": {"this_property": ["r²SCAN+rVV10 single point with electric field gradients, with its SCF unconverged (20 atoms, 360 k-points, spin-polarised): 6.7 min on 16 vCPUs (AMD EPYC).", "r²SCAN+rVV10 single point with electric field gradients, 2 runs (20 atoms, spin-polarised): 2.5 min (160 k-points) and 4.8 min (360 k-points) on 16 vCPUs (Intel Xeon).", "Together these used 3.7 vCPU-hours."]}}